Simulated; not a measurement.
{"formula": "CaNi5Si3", "space_group": "Cmcm", "property": "orbital make-up of the electronic states", "method": {"name": "r²SCAN, with Löwdin's projections of the states", "program": "our DFT code", "known_error": "In our tests on 61 crystals, our DFT code and VASP agreed within 0.05 eV on a centre and 1 point on a share nine times in ten, but another choice of orbitals often changes a share by 10 to 60% of itself, and typically moves a centre by 0.1 eV, or by 0.3 for an early metal's d and 0.7 for a metal's p."}, "notes": ["Our DFT code projects the states on free atoms' orbitals, made orthogonal by Löwdin's method, and our own script averages over energy, so counts and shares are approximate.", "A shell's centre is the mean energy of the middle 80% of its filled states, over all its element's atoms, and its marks are the means around their 10% and 90% points. Its count includes its share of the bonds, so a formally empty shell has one too.", "Energies are from the Fermi level, and states are counted down to −12 eV, or −17 for Si 3p. A shell may have gaps between its marks, so its centre is a mean and needn't be a level. Weight in a distant band can pull a mark far out, and the centre too.", "Densities of states are of both spins, and are converged to about 5%, except beside narrow peaks and in dips. Those at the Fermi level are averaged over about 0.1 eV, so beside a steep edge they take in its tail.", "The rest of the states lies in shells that aren't named, such as most elements' outer s, or in no orbital, as between the atoms. Most metals' empty p shells aren't projected on, so their neighbours' counts and shares take in part of that weight.", "The empty d shell of Ca is projected on for the shares, and not for the counts.", "The d shell of Ca is wide enough to take in part of the neighbours' states, so its weight at the Fermi level can be too high."], "values": {"filled_shells": {"Ni 3d": {"electrons_per_atom": 8.9, "centre_eV": -2.33, "lower_mark_eV": -4.2, "upper_mark_eV": -1.0}, "Si 3p": {"electrons_per_atom": 3.2, "centre_eV": -3.9, "lower_mark_eV": -6.5, "upper_mark_eV": -1.0}}, "states_at_the_fermi_level_per_eV_per_atom": 0.43, "mean_states_per_eV_per_atom_in_ranges_from_the_fermi_level": {"−1.5 to 0 eV": 0.96, "−0.3 to 0 eV": 0.45, "0 to 0.3 eV": 0.39, "0 to 1.5 eV": 0.38}, "shares_at_the_fermi_level_percent": {"Ni 3d": 58, "Si 3p": 26, "Ca 3d": 7, "the rest": 10}, "states_at_the_fermi_level_per_eV_per_atom_of_its_element": {"Ca 3d": 0.28, "Ni 3d": 0.44, "Si 3p": 0.33}}, "structure": {"cell": {"a": 3.652, "b": 11.654, "c": 11.496}, "sites": [["Ca", "4c", 0, 0.1637, 0.25], ["Ni", "4a", 0, 0, 0], ["Ni", "8f", 0, 0.1957, 0.565], ["Ni", "8f", 0, 0.4477, 0.1444], ["Si", "4c", 0, 0.892, 0.25], ["Si", "8f", 0, 0.3829, 0.5396]], "relaxed_in": "r²SCAN", "starting_structure": "a calculated one from the Alexandria database"}, "ground_state": {"method": "r²SCAN", "program": "our DFT code", "energy_above_hull_meV_per_atom": 0, "magnetic_order": "none"}, "notes_on_the_results": {"notes": ["Within 1.5 eV of the Fermi level the density of states, per eV and atom and averaged over about 0.1 eV, is highest (2.51) at the lower end of that range. Within 1.5 eV of the Fermi level it is lowest (0.25) at +1.45 eV."]}, "run_times": {"this_property": ["Our DFT code, r²SCAN single point with density of states, 2 runs (18 atoms, 300 k-points, 2,166-point k-mesh for the density of states): 82 to 87 s each on 16 vCPUs (AMD EPYC).", "Of these, the runs added for the analysis of the shells (methods run: r²SCAN) used 22 vCPU-minutes.", "Of these, the runs added for the analysis of the Fermi level (methods run: r²SCAN) used 23 vCPU-minutes.", "A calculation may also rest on runs that weren't added for it."]}}